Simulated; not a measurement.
{"formula": "Ni3Sn4", "space_group": "C2/m", "property": "core-level shift in X-ray photoemission", "of": {"line": "Sn 3d", "reference": "white tin, in space group 141"}, "method": {"name": "r²SCAN without spin–orbit coupling, with a core electron lifted to the Fermi level on one atom in a supercell of 42 atoms, and the valence electrons relaxed (ΔSCF). Our own script subtracts the reference crystal's result", "program": "VASP 6.6.1", "known_error": "In our tests on 43 lines of metals it missed the measured shifts by 0.3 eV on average, and Pd's and Pt's in intermetallics were about 0.6 too high."}, "notes": ["The sites of Sn are numbered as the structure lists them, and a value without a site is the mean over its atoms.", "A positive shift is a higher binding energy than the reference's. The initial-state part is from the level's depth in the ground state, and the screening part is positive where the hole is screened less well than in the reference. Satellites, vibrations and surfaces are left out.", "The level's depth is from the crystal's own cell, and the screening part from two runs of the supercell with the same settings, with the hole and without. There the hole's atom is a species of its own, and the others may have softer PAW files.", "The reference was calculated at its measured structure.", "The remaining notes are on the crystal's structure and ground state.", "r²SCAN puts grey tin, the reference for Sn, about 0.1 eV per atom too far below white tin, the metal (against the real difference in Mehl et al., arXiv:2010.07168). So a metal's formation energy can be about 0.1 eV too high for each Sn atom, as our fit to measured intermetallics also finds, with a wide scatter. That changes its energy above the hull only where elemental Sn is a competing phase."], "values": {"binding_energy_from_the_fermi_level_eV": 484.9, "binding_energy_shift_eV": 0.0, "initial_state_part_eV": -0.14, "screening_part_eV": 0.14, "binding_energy_from_the_fermi_level_by_site_eV": {"Sn1": 484.92, "Sn2": 484.88}, "binding_energy_shift_by_site_eV": {"Sn1": 0.02, "Sn2": -0.02}, "initial_state_part_by_site_eV": {"Sn1": -0.11, "Sn2": -0.17}, "screening_part_by_site_eV": {"Sn1": 0.13, "Sn2": 0.15}, "counted_from": "the Fermi level", "reference_counted_from": "the Fermi level"}, "structure": {"cell": {"a": 12.181, "b": 4.06, "c": 5.2, "beta": 105.09}, "sites": [["Ni", "2a", 0, 0, 0], ["Ni", "4i", 0.2154, 0, 0.3362], ["Sn", "4i", 0.1722, 0, 0.8126], ["Sn", "4i", 0.4274, 0, 0.6864]], "relaxed_in": "r²SCAN", "starting_structure": "a measured one from the Crystallography Open Database"}, "ground_state": {"method": "r²SCAN", "program": "our DFT code", "energy_above_hull_meV_per_atom": 7, "magnetic_order": "none"}, "run_times": {"this_property": ["VASP, r²SCAN ground state with its core levels, 2 runs: 51 s (2 atoms, 4,320 k-points) and 5.8 min (7 atoms, 768 k-points) on 16 vCPUs.", "VASP, r²SCAN ΔSCF core-level binding energy from a ground state and a core-hole run, 3 runs: from 2.8 min (32 atoms, 3×3×3 k-mesh) to 16 min (42 atoms, 32 k-points) on 16 vCPUs (AMD EPYC), summing to 33 min.", "Together these used 11 vCPU-hours.", "Its runs, timed or not, include those on its reference."]}}